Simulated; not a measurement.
{"formula": "Sc2W3O12", "space_group": "Pbcn", "property": "infrared spectrum", "method": {"name": "r²SCAN, from the harmonic vibrations at Γ and the Born charges", "program": "dft", "known_error": "In our tests of r²SCAN on 200 measured infrared and Raman lines of 41 crystals, half of the frequencies were within 1.6% and nine in ten within 7%, soft ones worst, but no intensity was compared with a measurement."}, "notes": ["By symmetry, the optical modes are 25Ag + 26B1g + 25B2g + 26B3g, seen in Raman spectra alone; 25B1u + 24B2u + 25B3u, seen in infrared spectra alone; and 25Au, seen in neither.", "Only a few kinds of bond are examined in naming a mode's motion, so it may also stretch others.", "The lines are at their harmonic, transverse frequencies. Stability away from Γ wasn't calculated. Intensities are areas, averaged over directions and for a mole of the formula as it's written. A relative one has the largest as 100, and is null where symmetry forbids the line. Brackets give the direction of the field that is absorbed. Only the main shares of the kinetic energy are given.", "The values leave out spin–orbit coupling.", "The remaining notes are on the crystal's structure and ground state.", "In a wide-gap oxide of Ti, V, Nb, Ta, Mo or W, the gap in r²SCAN is typically 0 to 15% below the measured edge of absorption, by our tests."], "caution": "Some of these results are doubtful; see the notes after them.", "values": {"infrared_active_lines": 74, "strongest_line_cm-1": 830, "its_intensity_km_per_mol": 2648, "total_intensity_km_per_mol": 17971, "highest_polar_longitudinal_frequency_cm-1": 1023, "lines": [{"frequency_cm-1": 28, "symmetry": "B1g", "relative_intensity": null, "raman_active": true, "kinetic_energy": "O 74%, W 25%", "motion": "turns WO₄ groups"}, {"frequency_cm-1": 38, "symmetry": "B3g", "relative_intensity": null, "raman_active": true, "kinetic_energy": "W 48%, O 47%", "motion": "shifts WO₄ groups"}, {"frequency_cm-1": 43, "symmetry": "Ag", "relative_intensity": null, "raman_active": true, "kinetic_energy": "W 54%, O 43%", "motion": "shifts WO₄ groups"}, {"frequency_cm-1": 45, "symmetry": "Au", "relative_intensity": null, "raman_active": false, "kinetic_energy": "W 58%, O 29%", "motion": "shifts WO₄ groups"}, {"frequency_cm-1": 46, "symmetry": "B3u (∥ a)", "relative_intensity": 0, "raman_active": false, "kinetic_energy": "W 63%, O 23%", "motion": "shifts WO₄ groups"}, {"frequency_cm-1": 51, "symmetry": "B1g", "relative_intensity": null, "raman_active": true, "kinetic_energy": "O 50%, W 45%", "motion": "shifts WO₄ groups"}, {"frequency_cm-1": 52, "symmetry": "B3g", "relative_intensity": null, "raman_active": true, "kinetic_energy": "O 50%, W 43%"}, {"frequency_cm-1": 53, "symmetry": "B1u (∥ c)", "relative_intensity": 0, "raman_active": false, "kinetic_energy": "W 67%, O 26%", "motion": "shifts WO₄ groups"}, {"frequency_cm-1": 53, "symmetry": "Au", "relative_intensity": null, "raman_active": false, "kinetic_energy": "W 60%, O 28%", "motion": "shifts WO₄ groups"}, {"frequency_cm-1": 53, "symmetry": "B2g", "relative_intensity": null, "raman_active": true, "kinetic_energy": "W 64%, O 34%", "motion": "shifts WO₄ groups"}, {"frequency_cm-1": 56, "symmetry": "B1u (∥ c)", "relative_intensity": 0, "raman_active": false, "kinetic_energy": "W 64%, O 32%", "motion": "shifts WO₄ groups"}, {"frequency_cm-1": 63, "symmetry": "B3u (∥ a)", "relative_intensity": 0, "raman_active": false, "kinetic_energy": "W 64%, O 36%", "motion": "shifts WO₄ groups"}, {"frequency_cm-1": 64, "symmetry": "B3g", "relative_intensity": null, "raman_active": true, "kinetic_energy": "W 60%, O 39%", "motion": "shifts WO₄ groups"}, {"frequency_cm-1": 65, "symmetry": "B1g", "relative_intensity": null, "raman_active": true, "kinetic_energy": "O 75%, W 23%", "motion": "turns WO₄ groups"}, {"frequency_cm-1": 70, "symmetry": "B2g", "relative_intensity": null, "raman_active": true, "kinetic_energy": "O 86%", "motion": "turns WO₄ groups"}, {"frequency_cm-1": 72, "symmetry": "B1g", "relative_intensity": null, "raman_active": true, "kinetic_energy": "W 64%, O 33%", "motion": "shifts WO₄ groups"}, {"frequency_cm-1": 73, "symmetry": "B2u (∥ b)", "relative_intensity": 0, "raman_active": false, "kinetic_energy": "W 52%, O 45%", "motion": "shifts WO₄ groups"}, {"frequency_cm-1": 73, "symmetry": "Ag", "relative_intensity": null, "raman_active": true, "kinetic_energy": "W 60%, O 37%", "motion": "shifts WO₄ groups"}, {"frequency_cm-1": 73, "symmetry": "B3g", "relative_intensity": null, "raman_active": true, "kinetic_energy": "O 73%, W 17%", "motion": "turns WO₄ groups"}, {"frequency_cm-1": 74, "symmetry": "B3u (∥ a)", "relative_intensity": 0, "raman_active": false, "kinetic_energy": "W 56%, O 44%", "motion": "shifts WO₄ groups"}, {"frequency_cm-1": 78, "symmetry": "B1u (∥ c)", "relative_intensity": 0, "raman_active": false, "kinetic_energy": "W 50%, O 48%", "motion": "shifts WO₄ groups"}, {"frequency_cm-1": 79, "symmetry": "B3g", "relative_intensity": null, "raman_active": true, "kinetic_energy": "W 61%, O 33%", "motion": "shifts WO₄ groups"}, {"frequency_cm-1": 83, "symmetry": "B2g", "relative_intensity": null, "raman_active": true, "kinetic_energy": "O 63%, W 37%"}, {"frequency_cm-1": 84, "symmetry": "B2u (∥ b)", "relative_intensity": 0, "raman_active": false, "kinetic_energy": "O 60%, W 40%"}, {"frequency_cm-1": 84, "symmetry": "Ag", "relative_intensity": null, "raman_active": true, "kinetic_energy": "W 55%, O 33%", "motion": "shifts WO₄ groups"}, {"frequency_cm-1": 84, "symmetry": "Au", "relative_intensity": null, "raman_active": false, "kinetic_energy": "W 66%, O 30%", "motion": "shifts WO₄ groups"}, {"frequency_cm-1": 90, "symmetry": "B2g", "relative_intensity": null, "raman_active": true, "kinetic_energy": "W 53%, O 38%", "motion": "shifts WO₄ groups"}, {"frequency_cm-1": 91, "symmetry": "B3u (∥ a)", "relative_intensity": 0, "raman_active": false, "kinetic_energy": "W 62%, O 31%", "motion": "shifts WO₄ groups"}, {"frequency_cm-1": 93, "symmetry": "B1g", "relative_intensity": null, "raman_active": true, "kinetic_energy": "W 56%, O 34%", "motion": "shifts WO₄ groups"}, {"frequency_cm-1": 94, "symmetry": "Au", "relative_intensity": null, "raman_active": false, "kinetic_energy": "O 53%, W 45%", "motion": "shifts WO₄ groups"}, {"frequency_cm-1": 94, "symmetry": "B3g", "relative_intensity": null, "raman_active": true, "kinetic_energy": "W 54%, O 39%", "motion": "shifts WO₄ groups"}, {"frequency_cm-1": 95, "symmetry": "Ag", "relative_intensity": null, "raman_active": true, "kinetic_energy": "W 51%, O 41%", "motion": "shifts WO₄ groups"}, {"frequency_cm-1": 95, "symmetry": "B2g", "relative_intensity": null, "raman_active": true, "kinetic_energy": "W 53%, O 41%", "motion": "shifts WO₄ groups"}, {"frequency_cm-1": 96, "symmetry": "Ag", "relative_intensity": null, "raman_active": true, "kinetic_energy": "O 52%, W 35%"}, {"frequency_cm-1": 99, "symmetry": "B2u (∥ b)", "relative_intensity": 0, "raman_active": false, "kinetic_energy": "W 63%, O 33%", "motion": "shifts WO₄ groups"}, {"frequency_cm-1": 101, "symmetry": "B3u (∥ a)", "relative_intensity": 0, "raman_active": false, "kinetic_energy": "O 92%", "motion": "turns WO₄ groups"}, {"frequency_cm-1": 106, "symmetry": "B1g", "relative_intensity": null, "raman_active": true, "kinetic_energy": "O 61%, W 29%"}, {"frequency_cm-1": 112, "symmetry": "Au", "relative_intensity": null, "raman_active": false, "kinetic_energy": "O 76%, W 18%", "motion": "turns WO₄ groups"}, {"frequency_cm-1": 112, "symmetry": "B1u (∥ c)", "relative_intensity": 0, "raman_active": false, "kinetic_energy": "W 63%, O 36%", "motion": "shifts WO₄ groups"}, {"frequency_cm-1": 119, "symmetry": "Ag", "relative_intensity": null, "raman_active": true, "kinetic_energy": "O 81%", "motion": "turns WO₄ groups"}, {"frequency_cm-1": 120, "symmetry": "B1g", "relative_intensity": null, "raman_active": true, "kinetic_energy": "O 49%, W 48%", "motion": "shifts WO₄ groups"}, {"frequency_cm-1": 131, "symmetry": "B2g", "relative_intensity": null, "raman_active": true, "kinetic_energy": "O 70%, W 28%", "motion": "turns WO₄ groups"}, {"frequency_cm-1": 131, "symmetry": "B1g", "relative_intensity": null, "raman_active": true, "kinetic_energy": "W 59%, O 37%", "motion": "shifts WO₄ groups"}, {"frequency_cm-1": 133, "symmetry": "Au", "relative_intensity": null, "raman_active": false, "kinetic_energy": "O 77%, W 20%", "motion": "turns WO₄ groups"}, {"frequency_cm-1": 136, "symmetry": "B3g", "relative_intensity": null, "raman_active": true, "kinetic_energy": "O 61%, W 39%"}, {"frequency_cm-1": 137, "symmetry": "B2u (∥ b)", "relative_intensity": 1, "raman_active": false, "kinetic_energy": "O 83%", "motion": "turns WO₄ groups"}, {"frequency_cm-1": 142, "symmetry": "B3g", "relative_intensity": null, "raman_active": true, "kinetic_energy": "O 76%, W 18%", "motion": "turns WO₄ groups"}, {"frequency_cm-1": 145, "symmetry": "B1u (∥ c)", "relative_intensity": 0, "raman_active": false, "kinetic_energy": "O 83%", "motion": "turns WO₄ groups"}, {"frequency_cm-1": 154, "symmetry": "B2u (∥ b)", "relative_intensity": 0, "raman_active": false, "kinetic_energy": "O 55%, W 42%"}, {"frequency_cm-1": 154, "symmetry": "B1u (∥ c)", "relative_intensity": 0, "raman_active": false, "kinetic_energy": "O 90%", "motion": "turns WO₄ groups"}, {"frequency_cm-1": 157, "symmetry": "Ag", "relative_intensity": null, "raman_active": true, "kinetic_energy": "O 86%", "motion": "turns WO₄ groups"}, {"frequency_cm-1": 159, "symmetry": "B1u (∥ c)", "relative_intensity": 0, "raman_active": false, "kinetic_energy": "O 88%", "motion": "turns WO₄ groups"}, {"frequency_cm-1": 162, "symmetry": "B2g", "relative_intensity": null, "raman_active": true, "kinetic_energy": "O 54%, W 42%"}, {"frequency_cm-1": 163, "symmetry": "B3g", "relative_intensity": null, "raman_active": true, "kinetic_energy": "O 77%, W 16%", "motion": "turns WO₄ groups"}, {"frequency_cm-1": 164, "symmetry": "B3u (∥ a)", "relative_intensity": 0, "raman_active": false, "kinetic_energy": "O 89%", "motion": "turns WO₄ groups"}, {"frequency_cm-1": 167, "symmetry": "B3u (∥ a)", "relative_intensity": 0, "raman_active": false, "kinetic_energy": "O 79%, W 18%", "motion": "turns WO₄ groups"}, {"frequency_cm-1": 173, "symmetry": "B3u (∥ a)", "relative_intensity": 0, "raman_active": false, "kinetic_energy": "O 86%", "motion": "turns WO₄ groups"}, {"frequency_cm-1": 176, "symmetry": "Au", "relative_intensity": null, "raman_active": false, "kinetic_energy": "O 89%", "motion": "turns WO₄ groups"}, {"frequency_cm-1": 189, "symmetry": "B1g", "relative_intensity": null, "raman_active": true, "kinetic_energy": "O 68%, W 24%"}, {"frequency_cm-1": 192, "symmetry": "B2u (∥ b)", "relative_intensity": 2, "raman_active": false, "kinetic_energy": "O 91%", "motion": "turns WO₄ groups"}, {"frequency_cm-1": 193, "symmetry": "Ag", "relative_intensity": null, "raman_active": true, "kinetic_energy": "O 80%, W 16%", "motion": "turns WO₄ groups"}, {"frequency_cm-1": 197, "symmetry": "B2g", "relative_intensity": null, "raman_active": true, "kinetic_energy": "O 75%, W 22%", "motion": "turns WO₄ groups"}, {"frequency_cm-1": 201, "symmetry": "B1u (∥ c)", "relative_intensity": 3, "raman_active": false, "kinetic_energy": "O 75%, W 17%", "motion": "turns WO₄ groups"}, {"frequency_cm-1": 202, "symmetry": "Au", "relative_intensity": null, "raman_active": false, "kinetic_energy": "O 70%, W 24%", "motion": "turns WO₄ groups"}, {"frequency_cm-1": 204, "symmetry": "B1g", "relative_intensity": null, "raman_active": true, "kinetic_energy": "O 92%", "motion": "turns WO₄ groups"}, {"frequency_cm-1": 204, "symmetry": "B3u (∥ a)", "relative_intensity": 0, "raman_active": false, "kinetic_energy": "O 73%, Sc 16%", "motion": "turns WO₄ groups"}, {"frequency_cm-1": 206, "symmetry": "B2u (∥ b)", "relative_intensity": 2, "raman_active": false, "kinetic_energy": "O 64%, W 23%"}, {"frequency_cm-1": 207, "symmetry": "B3g", "relative_intensity": null, "raman_active": true, "kinetic_energy": "O 82%, W 15%", "motion": "turns WO₄ groups"}, {"frequency_cm-1": 207, "symmetry": "B1u (∥ c)", "relative_intensity": 1, "raman_active": false, "kinetic_energy": "O 71%, Sc 21%", "motion": "turns WO₄ groups"}, {"frequency_cm-1": 243, "symmetry": "B2g", "relative_intensity": null, "raman_active": true, "kinetic_energy": "Sc 53%, O 43%"}, {"frequency_cm-1": 244, "symmetry": "B2u (∥ b)", "relative_intensity": 2, "raman_active": false, "kinetic_energy": "Sc 55%, O 44%"}, {"frequency_cm-1": 250, "symmetry": "B1u (∥ c)", "relative_intensity": 1, "raman_active": false, "kinetic_energy": "Sc 53%, O 41%"}, {"frequency_cm-1": 250, "symmetry": "B1g", "relative_intensity": null, "raman_active": true, "kinetic_energy": "Sc 67%, O 32%"}, {"frequency_cm-1": 251, "symmetry": "B3g", "relative_intensity": null, "raman_active": true, "kinetic_energy": "Sc 60%, O 37%"}, {"frequency_cm-1": 252, "symmetry": "B3u (∥ a)", "relative_intensity": 0, "raman_active": false, "kinetic_energy": "Sc 53%, O 44%"}, {"frequency_cm-1": 256, "symmetry": "Au", "relative_intensity": null, "raman_active": false, "kinetic_energy": "O 52%, Sc 37%", "motion": "bends WO₄ groups"}, {"frequency_cm-1": 256, "symmetry": "Ag", "relative_intensity": null, "raman_active": true, "kinetic_energy": "Sc 49%, O 45%"}, {"frequency_cm-1": 259, "symmetry": "B2g", "relative_intensity": null, "raman_active": true, "kinetic_energy": "O 55%, Sc 41%"}, {"frequency_cm-1": 263, "symmetry": "B2u (∥ b)", "relative_intensity": 6, "raman_active": false, "kinetic_energy": "O 54%, Sc 37%"}, {"frequency_cm-1": 264, "symmetry": "B1g", "relative_intensity": null, "raman_active": true, "kinetic_energy": "O 51%, Sc 42%"}, {"frequency_cm-1": 267, "symmetry": "B1u (∥ c)", "relative_intensity": 0, "raman_active": false, "kinetic_energy": "O 62%, Sc 27%", "motion": "bends WO₄ groups"}, {"frequency_cm-1": 268, "symmetry": "B3u (∥ a)", "relative_intensity": 2, "raman_active": false, "kinetic_energy": "O 47%, Sc 37%, W 16%"}, {"frequency_cm-1": 268, "symmetry": "Ag", "relative_intensity": null, "raman_active": true, "kinetic_energy": "O 62%, Sc 31%", "motion": "bends WO₄ groups"}, {"frequency_cm-1": 269, "symmetry": "B3g", "relative_intensity": null, "raman_active": true, "kinetic_energy": "O 55%, Sc 39%"}, {"frequency_cm-1": 273, "symmetry": "B3u (∥ a)", "relative_intensity": 3, "raman_active": false, "kinetic_energy": "O 68%, W 18%", "motion": "bends WO₄ groups"}, {"frequency_cm-1": 274, "symmetry": "B1u (∥ c)", "relative_intensity": 9, "raman_active": false, "kinetic_energy": "O 55%, Sc 29%, W 16%", "motion": "bends WO₄ groups"}, {"frequency_cm-1": 275, "symmetry": "Au", "relative_intensity": null, "raman_active": false, "kinetic_energy": "O 76%, Sc 18%", "motion": "bends WO₄ groups"}, {"frequency_cm-1": 276, "symmetry": "Au", "relative_intensity": null, "raman_active": false, "kinetic_energy": "Sc 54%, O 37%"}, {"frequency_cm-1": 279, "symmetry": "B3g", "relative_intensity": null, "raman_active": true, "kinetic_energy": "Sc 48%, O 39%"}, {"frequency_cm-1": 280, "symmetry": "B1g", "relative_intensity": null, "raman_active": true, "kinetic_energy": "O 77%", "motion": "bends WO₄ groups"}, {"frequency_cm-1": 282, "symmetry": "B2u (∥ b)", "relative_intensity": 1, "raman_active": false, "kinetic_energy": "O 82%", "motion": "bends WO₄ groups"}, {"frequency_cm-1": 283, "symmetry": "B3u (∥ a)", "relative_intensity": 37, "raman_active": false, "kinetic_energy": "Sc 54%, O 42%"}, {"frequency_cm-1": 285, "symmetry": "B2g", "relative_intensity": null, "raman_active": true, "kinetic_energy": "O 69%, Sc 26%", "motion": "bends WO₄ groups"}, {"frequency_cm-1": 286, "symmetry": "Ag", "relative_intensity": null, "raman_active": true, "kinetic_energy": "O 69%, Sc 28%", "motion": "bends WO₄ groups"}, {"frequency_cm-1": 287, "symmetry": "Au", "relative_intensity": null, "raman_active": false, "kinetic_energy": "O 67%, Sc 32%", "motion": "bends WO₄ groups"}, {"frequency_cm-1": 288, "symmetry": "B1u (∥ c)", "relative_intensity": 14, "raman_active": false, "kinetic_energy": "O 77%, Sc 16%", "motion": "bends WO₄ groups"}, {"frequency_cm-1": 289, "symmetry": "B2u (∥ b)", "relative_intensity": 0, "raman_active": false, "kinetic_energy": "O 87%", "motion": "bends WO₄ groups"}, {"frequency_cm-1": 289, "symmetry": "Ag", "relative_intensity": null, "raman_active": true, "kinetic_energy": "O 59%, Sc 27%", "motion": "bends WO₄ groups"}, {"frequency_cm-1": 293, "symmetry": "B1u (∥ c)", "relative_intensity": 4, "raman_active": false, "kinetic_energy": "O 86%", "motion": "bends WO₄ groups"}, {"frequency_cm-1": 294, "symmetry": "B3u (∥ a)", "relative_intensity": 1, "raman_active": false, "kinetic_energy": "O 77%", "motion": "bends WO₄ groups"}, {"frequency_cm-1": 296, "symmetry": "B3g", "relative_intensity": null, "raman_active": true, "kinetic_energy": "O 84%", "motion": "bends WO₄ groups"}, {"frequency_cm-1": 299, "symmetry": "B2u (∥ b)", "relative_intensity": 31, "raman_active": false, "kinetic_energy": "O 63%, Sc 36%", "motion": "bends WO₄ groups"}, {"frequency_cm-1": 300, "symmetry": "B1g", "relative_intensity": null, "raman_active": true, "kinetic_energy": "O 53%, Sc 39%"}, {"frequency_cm-1": 304, "symmetry": "B2g", "relative_intensity": null, "raman_active": true, "kinetic_energy": "O 66%, Sc 21%", "motion": "bends WO₄ groups"}, {"frequency_cm-1": 306, "symmetry": "B1u (∥ c)", "relative_intensity": 0, "raman_active": false, "kinetic_energy": "O 86%", "motion": "bends WO₄ groups"}, {"frequency_cm-1": 308, "symmetry": "Au", "relative_intensity": null, "raman_active": false, "kinetic_energy": "O 89%", "motion": "bends WO₄ groups"}, {"frequency_cm-1": 308, "symmetry": "B3g", "relative_intensity": null, "raman_active": true, "kinetic_energy": "O 64%, Sc 27%", "motion": "bends WO₄ groups"}, {"frequency_cm-1": 311, "symmetry": "B1g", "relative_intensity": null, "raman_active": true, "kinetic_energy": "O 89%", "motion": "bends WO₄ groups"}, {"frequency_cm-1": 311, "symmetry": "Ag", "relative_intensity": null, "raman_active": true, "kinetic_energy": "O 62%, Sc 33%", "motion": "bends WO₄ groups"}, {"frequency_cm-1": 313, "symmetry": "Au", "relative_intensity": null, "raman_active": false, "kinetic_energy": "O 66%, Sc 24%", "motion": "bends WO₄ groups"}, {"frequency_cm-1": 314, "symmetry": "B3u (∥ a)", "relative_intensity": 2, "raman_active": false, "kinetic_energy": "O 95%", "motion": "bends WO₄ groups"}, {"frequency_cm-1": 314, "symmetry": "B3g", "relative_intensity": null, "raman_active": true, "kinetic_energy": "O 73%, Sc 16%", "motion": "bends WO₄ groups"}, {"frequency_cm-1": 316, "symmetry": "B2u (∥ b)", "relative_intensity": 1, "raman_active": false, "kinetic_energy": "O 82%", "motion": "bends WO₄ groups"}, {"frequency_cm-1": 320, "symmetry": "B1g", "relative_intensity": null, "raman_active": true, "kinetic_energy": "O 76%", "motion": "bends WO₄ groups"}, {"frequency_cm-1": 323, "symmetry": "B2g", "relative_intensity": null, "raman_active": true, "kinetic_energy": "O 91%", "motion": "bends WO₄ groups"}, {"frequency_cm-1": 324, "symmetry": "Ag", "relative_intensity": null, "raman_active": true, "kinetic_energy": "O 81%", "motion": "bends WO₄ groups"}, {"frequency_cm-1": 326, "symmetry": "B1u (∥ c)", "relative_intensity": 30, "raman_active": false, "kinetic_energy": "O 73%, Sc 25%", "motion": "bends WO₄ groups"}, {"frequency_cm-1": 328, "symmetry": "B2g", "relative_intensity": null, "raman_active": true, "kinetic_energy": "O 83%", "motion": "bends WO₄ groups"}, {"frequency_cm-1": 330, "symmetry": "Au", "relative_intensity": null, "raman_active": false, "kinetic_energy": "O 74%, Sc 20%", "motion": "bends WO₄ groups"}, {"frequency_cm-1": 331, "symmetry": "B3g", "relative_intensity": null, "raman_active": true, "kinetic_energy": "O 74%, Sc 18%", "motion": "bends WO₄ groups"}, {"frequency_cm-1": 333, "symmetry": "B3u (∥ a)", "relative_intensity": 0, "raman_active": false, "kinetic_energy": "O 64%, Sc 28%", "motion": "bends WO₄ groups"}, {"frequency_cm-1": 335, "symmetry": "B2u (∥ b)", "relative_intensity": 8, "raman_active": false, "kinetic_energy": "O 83%", "motion": "bends WO₄ groups"}, {"frequency_cm-1": 336, "symmetry": "Au", "relative_intensity": null, "raman_active": false, "kinetic_energy": "O 94%", "motion": "bends WO₄ groups"}, {"frequency_cm-1": 337, "symmetry": "Ag", "relative_intensity": null, "raman_active": true, "kinetic_energy": "O 91%", "motion": "bends WO₄ groups"}, {"frequency_cm-1": 339, "symmetry": "Ag", "relative_intensity": null, "raman_active": true, "kinetic_energy": "O 92%", "motion": "bends WO₄ groups"}, {"frequency_cm-1": 341, "symmetry": "B2g", "relative_intensity": null, "raman_active": true, "kinetic_energy": "O 92%", "motion": "bends WO₄ groups"}, {"frequency_cm-1": 344, "symmetry": "B1g", "relative_intensity": null, "raman_active": true, "kinetic_energy": "O 89%", "motion": "bends WO₄ groups"}, {"frequency_cm-1": 345, "symmetry": "B2g", "relative_intensity": null, "raman_active": true, "kinetic_energy": "O 92%", "motion": "bends WO₄ groups"}, {"frequency_cm-1": 350, "symmetry": "B2u (∥ b)", "relative_intensity": 3, "raman_active": false, "kinetic_energy": "O 78%", "motion": "bends WO₄ groups"}, {"frequency_cm-1": 351, "symmetry": "Ag", "relative_intensity": null, "raman_active": true, "kinetic_energy": "O 79%", "motion": "bends WO₄ groups"}, {"frequency_cm-1": 353, "symmetry": "B3g", "relative_intensity": null, "raman_active": true, "kinetic_energy": "O 93%", "motion": "bends WO₄ groups"}, {"frequency_cm-1": 353, "symmetry": "B3u (∥ a)", "relative_intensity": 4, "raman_active": false, "kinetic_energy": "O 87%", "motion": "bends WO₄ groups"}, {"frequency_cm-1": 354, "symmetry": "B2u (∥ b)", "relative_intensity": 8, "raman_active": false, "kinetic_energy": "O 93%", "motion": "bends WO₄ groups"}, {"frequency_cm-1": 359, "symmetry": "B1g", "relative_intensity": null, "raman_active": true, "kinetic_energy": "O 76%, Sc 18%", "motion": "bends WO₄ groups"}, {"frequency_cm-1": 360, "symmetry": "B3g", "relative_intensity": null, "raman_active": true, "kinetic_energy": "O 87%", "motion": "bends WO₄ groups"}, {"frequency_cm-1": 361, "symmetry": "B2g", "relative_intensity": null, "raman_active": true, "kinetic_energy": "O 82%, Sc 16%", "motion": "bends WO₄ groups"}, {"frequency_cm-1": 362, "symmetry": "B1u (∥ c)", "relative_intensity": 3, "raman_active": false, "kinetic_energy": "O 68%, Sc 19%", "motion": "bends WO₄ groups"}, {"frequency_cm-1": 362, "symmetry": "B3u (∥ a)", "relative_intensity": 4, "raman_active": false, "kinetic_energy": "O 79%", "motion": "bends WO₄ groups"}, {"frequency_cm-1": 365, "symmetry": "Au", "relative_intensity": null, "raman_active": false, "kinetic_energy": "O 91%", "motion": "bends WO₄ groups"}, {"frequency_cm-1": 366, "symmetry": "Au", "relative_intensity": null, "raman_active": false, "kinetic_energy": "O 82%, Sc 16%", "motion": "bends WO₄ groups"}, {"frequency_cm-1": 367, "symmetry": "B2u (∥ b)", "relative_intensity": 0, "raman_active": false, "kinetic_energy": "O 68%, Sc 30%", "motion": "bends WO₄ groups"}, {"frequency_cm-1": 367, "symmetry": "B1g", "relative_intensity": null, "raman_active": true, "kinetic_energy": "O 60%, Sc 33%", "motion": "bends WO₄ groups"}, {"frequency_cm-1": 368, "symmetry": "Ag", "relative_intensity": null, "raman_active": true, "kinetic_energy": "O 87%", "motion": "bends WO₄ groups"}, {"frequency_cm-1": 369, "symmetry": "B1u (∥ c)", "relative_intensity": 0, "raman_active": false, "kinetic_energy": "O 70%, Sc 20%", "motion": "bends WO₄ groups"}, {"frequency_cm-1": 380, "symmetry": "B1g", "relative_intensity": null, "raman_active": true, "kinetic_energy": "O 78%, Sc 18%", "motion": "bends WO₄ groups"}, {"frequency_cm-1": 385, "symmetry": "B2g", "relative_intensity": null, "raman_active": true, "kinetic_energy": "O 59%, Sc 37%", "motion": "bends WO₄ groups"}, {"frequency_cm-1": 386, "symmetry": "Ag", "relative_intensity": null, "raman_active": true, "kinetic_energy": "O 67%, Sc 30%", "motion": "bends WO₄ groups"}, {"frequency_cm-1": 389, "symmetry": "Au", "relative_intensity": null, "raman_active": false, "kinetic_energy": "O 65%, Sc 29%", "motion": "bends WO₄ groups"}, {"frequency_cm-1": 389, "symmetry": "B3u (∥ a)", "relative_intensity": 7, "raman_active": false, "kinetic_energy": "O 73%, Sc 20%", "motion": "bends WO₄ groups"}, {"frequency_cm-1": 399, "symmetry": "B1u (∥ c)", "relative_intensity": 1, "raman_active": false, "kinetic_energy": "O 64%, Sc 34%", "motion": "bends WO₄ groups"}, {"frequency_cm-1": 399, "symmetry": "B3g", "relative_intensity": null, "raman_active": true, "kinetic_energy": "O 71%, Sc 23%", "motion": "bends WO₄ groups"}, {"frequency_cm-1": 413, "symmetry": "B2u (∥ b)", "relative_intensity": 1, "raman_active": false, "kinetic_energy": "O 56%, Sc 41%", "motion": "bends WO₄ groups"}, {"frequency_cm-1": 417, "symmetry": "B2g", "relative_intensity": null, "raman_active": true, "kinetic_energy": "O 54%, Sc 42%", "motion": "stretches Sc–O"}, {"frequency_cm-1": 821, "symmetry": "B1u (∥ c)", "relative_intensity": 76, "raman_active": false, "kinetic_energy": "O 89%", "motion": "stretches W–O antisymmetrically"}, {"frequency_cm-1": 823, "symmetry": "Ag", "relative_intensity": null, "raman_active": true, "kinetic_energy": "O 89%", "motion": "stretches W–O antisymmetrically"}, {"frequency_cm-1": 826, "symmetry": "B3g", "relative_intensity": null, "raman_active": true, "kinetic_energy": "O 89%", "motion": "stretches W–O antisymmetrically"}, {"frequency_cm-1": 826, "symmetry": "B1g", "relative_intensity": null, "raman_active": true, "kinetic_energy": "O 88%", "motion": "stretches W–O antisymmetrically"}, {"frequency_cm-1": 826, "symmetry": "Ag", "relative_intensity": null, "raman_active": true, "kinetic_energy": "O 89%", "motion": "stretches W–O antisymmetrically"}, {"frequency_cm-1": 826, "symmetry": "B1u (∥ c)", "relative_intensity": 0, "raman_active": false, "kinetic_energy": "O 89%", "motion": "stretches W–O antisymmetrically"}, {"frequency_cm-1": 828, "symmetry": "B2g", "relative_intensity": null, "raman_active": true, "kinetic_energy": "O 89%", "motion": "stretches W–O antisymmetrically"}, {"frequency_cm-1": 828, "symmetry": "B3u (∥ a)", "relative_intensity": 7, "raman_active": false, "kinetic_energy": "O 89%", "motion": "stretches W–O antisymmetrically"}, {"frequency_cm-1": 828, "symmetry": "Au", "relative_intensity": null, "raman_active": false, "kinetic_energy": "O 88%", "motion": "stretches W–O antisymmetrically"}, {"frequency_cm-1": 830, "symmetry": "B2u (∥ b)", "relative_intensity": 100, "raman_active": false, "kinetic_energy": "O 89%", "motion": "stretches W–O antisymmetrically"}, {"frequency_cm-1": 830, "symmetry": "B3g", "relative_intensity": null, "raman_active": true, "kinetic_energy": "O 88%", "motion": "stretches W–O antisymmetrically"}, {"frequency_cm-1": 830, "symmetry": "B1g", "relative_intensity": null, "raman_active": true, "kinetic_energy": "O 89%", "motion": "stretches W–O antisymmetrically"}, {"frequency_cm-1": 832, "symmetry": "B3u (∥ a)", "relative_intensity": 86, "raman_active": false, "kinetic_energy": "O 88%", "motion": "stretches W–O antisymmetrically"}, {"frequency_cm-1": 835, "symmetry": "B2u (∥ b)", "relative_intensity": 45, "raman_active": false, "kinetic_energy": "O 89%", "motion": "stretches W–O antisymmetrically"}, {"frequency_cm-1": 835, "symmetry": "Au", "relative_intensity": null, "raman_active": false, "kinetic_energy": "O 88%", "motion": "stretches W–O antisymmetrically"}, {"frequency_cm-1": 835, "symmetry": "B1u (∥ c)", "relative_intensity": 35, "raman_active": false, "kinetic_energy": "O 88%", "motion": "stretches W–O antisymmetrically"}, {"frequency_cm-1": 836, "symmetry": "Ag", "relative_intensity": null, "raman_active": true, "kinetic_energy": "O 89%", "motion": "stretches W–O antisymmetrically"}, {"frequency_cm-1": 837, "symmetry": "B2g", "relative_intensity": null, "raman_active": true, "kinetic_energy": "O 89%", "motion": "stretches W–O antisymmetrically"}, {"frequency_cm-1": 838, "symmetry": "B1g", "relative_intensity": null, "raman_active": true, "kinetic_energy": "O 89%", "motion": "stretches W–O antisymmetrically"}, {"frequency_cm-1": 838, "symmetry": "B1u (∥ c)", "relative_intensity": 48, "raman_active": false, "kinetic_energy": "O 89%", "motion": "stretches W–O antisymmetrically"}, {"frequency_cm-1": 839, "symmetry": "B3u (∥ a)", "relative_intensity": 51, "raman_active": false, "kinetic_energy": "O 89%", "motion": "stretches W–O antisymmetrically"}, {"frequency_cm-1": 839, "symmetry": "B3g", "relative_intensity": null, "raman_active": true, "kinetic_energy": "O 89%", "motion": "stretches W–O antisymmetrically"}, {"frequency_cm-1": 840, "symmetry": "B2u (∥ b)", "relative_intensity": 20, "raman_active": false, "kinetic_energy": "O 89%", "motion": "stretches W–O antisymmetrically"}, {"frequency_cm-1": 840, "symmetry": "B2g", "relative_intensity": null, "raman_active": true, "kinetic_energy": "O 89%", "motion": "stretches W–O antisymmetrically"}, {"frequency_cm-1": 841, "symmetry": "B1g", "relative_intensity": null, "raman_active": true, "kinetic_energy": "O 89%", "motion": "stretches W–O antisymmetrically"}, {"frequency_cm-1": 841, "symmetry": "B3u (∥ a)", "relative_intensity": 5, "raman_active": false, "kinetic_energy": "O 88%", "motion": "stretches W–O antisymmetrically"}, {"frequency_cm-1": 842, "symmetry": "B3g", "relative_intensity": null, "raman_active": true, "kinetic_energy": "O 89%", "motion": "stretches W–O antisymmetrically"}, {"frequency_cm-1": 843, "symmetry": "Au", "relative_intensity": null, "raman_active": false, "kinetic_energy": "O 89%", "motion": "stretches W–O antisymmetrically"}, {"frequency_cm-1": 846, "symmetry": "Ag", "relative_intensity": null, "raman_active": true, "kinetic_energy": "O 89%", "motion": "stretches W–O antisymmetrically"}, {"frequency_cm-1": 962, "symmetry": "B2g", "relative_intensity": null, "raman_active": true, "kinetic_energy": "O 91%", "motion": "stretches W–O antisymmetrically"}, {"frequency_cm-1": 977, "symmetry": "B3g", "relative_intensity": null, "raman_active": true, "kinetic_energy": "O 93%", "motion": "stretches W–O antisymmetrically"}, {"frequency_cm-1": 985, "symmetry": "Au", "relative_intensity": null, "raman_active": false, "kinetic_energy": "O 93%", "motion": "stretches W–O"}, {"frequency_cm-1": 985, "symmetry": "B3u (∥ a)", "relative_intensity": 4, "raman_active": false, "kinetic_energy": "O 93%", "motion": "stretches W–O antisymmetrically"}, {"frequency_cm-1": 996, "symmetry": "B2u (∥ b)", "relative_intensity": 0, "raman_active": false, "kinetic_energy": "O 93%", "motion": "stretches W–O"}, {"frequency_cm-1": 998, "symmetry": "B1g", "relative_intensity": null, "raman_active": true, "kinetic_energy": "O 93%", "motion": "stretches W–O antisymmetrically"}, {"frequency_cm-1": 1006, "symmetry": "B1u (∥ c)", "relative_intensity": 0, "raman_active": false, "kinetic_energy": "O 92%", "motion": "stretches W–O antisymmetrically"}, {"frequency_cm-1": 1011, "symmetry": "B2u (∥ b)", "relative_intensity": 0, "raman_active": false, "kinetic_energy": "O 99%", "motion": "stretches W–O symmetrically"}, {"frequency_cm-1": 1012, "symmetry": "B1g", "relative_intensity": null, "raman_active": true, "kinetic_energy": "O 98%", "motion": "stretches W–O symmetrically"}, {"frequency_cm-1": 1013, "symmetry": "B3u (∥ a)", "relative_intensity": 0, "raman_active": false, "kinetic_energy": "O 99%", "motion": "stretches W–O symmetrically"}, {"frequency_cm-1": 1013, "symmetry": "Ag", "relative_intensity": null, "raman_active": true, "kinetic_energy": "O 99%", "motion": "stretches W–O symmetrically"}, {"frequency_cm-1": 1013, "symmetry": "Au", "relative_intensity": null, "raman_active": false, "kinetic_energy": "O 99%", "motion": "stretches W–O symmetrically"}, {"frequency_cm-1": 1015, "symmetry": "B1u (∥ c)", "relative_intensity": 0, "raman_active": false, "kinetic_energy": "O 99%", "motion": "stretches W–O symmetrically"}, {"frequency_cm-1": 1016, "symmetry": "B2g", "relative_intensity": null, "raman_active": true, "kinetic_energy": "O 98%", "motion": "stretches W–O symmetrically"}, {"frequency_cm-1": 1021, "symmetry": "Au", "relative_intensity": null, "raman_active": false, "kinetic_energy": "O 98%", "motion": "stretches W–O"}, {"frequency_cm-1": 1021, "symmetry": "B2u (∥ b)", "relative_intensity": 0, "raman_active": false, "kinetic_energy": "O 97%", "motion": "stretches W–O"}, {"frequency_cm-1": 1024, "symmetry": "B3g", "relative_intensity": null, "raman_active": true, "kinetic_energy": "O 98%", "motion": "stretches W–O"}, {"frequency_cm-1": 1027, "symmetry": "B2g", "relative_intensity": null, "raman_active": true, "kinetic_energy": "O 99%", "motion": "stretches W–O symmetrically"}, {"frequency_cm-1": 1031, "symmetry": "Ag", "relative_intensity": null, "raman_active": true, "kinetic_energy": "O 100%", "motion": "stretches W–O symmetrically"}]}, "structure": {"cell": {"a": 13.365, "b": 9.621, "c": 9.718}, "sites": [["Sc", "8d", 0.119, 0.2493, 0.0342], ["W", "4c", 0, 0.9755, 0.25], ["W", "8d", 0.1444, 0.3959, 0.3809], ["O", "8d", 0.0275, 0.3216, 0.4247], ["O", "8d", 0.0604, 0.1301, 0.8742], ["O", "8d", 0.0904, 0.0828, 0.1689], ["O", "8d", 0.1397, 0.4219, 0.9081], ["O", "8d", 0.1692, 0.3634, 0.2044], ["O", "8d", 0.2392, 0.3212, 0.4853]], "relaxed_in": "r²SCAN", "starting_structure": "a measured one from the Crystallography Open Database"}, "ground_state": {"method": "r²SCAN", "program": "dft", "energy_above_hull_meV_per_atom": 0, "magnetic_order": "none"}, "notes_on_the_results": {"notes": ["The second strongest line, at 832 cm⁻¹, is 86% as strong as the strongest, so a small error could make them change places.", "The Born charges, as means over directions and each element's atoms, are 5.13 for Sc, 4.11 for W and −1.88 for O. A line's dipole needn't follow from the mean Born charges, since their principal values run from −4.67 to −0.66 for O."]}, "run_times": {"this_property": ["r²SCAN DFPT Γ-point phonons, permittivity and Born charges with their ground state (68 atoms, 8 k-points, further k-points of its own for the field's response): 5.4 min on 16 vCPUs (AMD EPYC)."]}}